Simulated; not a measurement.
{"formula": "MgSb2O4", "space_group": "P4_2/mbc", "property": "doping limits", "method": {"name": "r²SCAN supercells of the charged native defects, at one k-point, corrected for their size, and set against HSE06's band edges", "program": "VASP 6.6.1, with our DFT code for the band edges and the permittivity, and pydefect 0.10.1 for the correction", "known_error": "Where two crystals' limits differed by 0.75 eV or more, the one with the lower value had reached the higher measured carrier density in 26 of 26 p-type pairs, mostly against three oxides, and 36 of 47 n-type ones, and in wide gaps the limits can be too hopeful by 0.7 eV or more."}, "notes": ["The limits are from vacancies of Mg, Sb and O; interstitial Mg, Sb and O; the antisites O on Mg, O on Sb, Mg on O, Sb on O, Sb on Mg and Mg on Sb. Net charges are in brackets, with any spin. With its electrons paired, each is taken at its usual charges, or, if it has none, at growing charges of both signs, up to one that is too great for it, and beyond 4 only as far as its ions' full charges lead. Unpaired electrons are tried where one of those states has a level for them. A listed state needn't be the defect's stable one anywhere in the gap, and at a high charge may include carriers that the host traps beside it. The supercell has 56 atoms, and its images lie 10.4 Å apart. There, at one mean-value k-point, away from Γ, VASP relaxed 101 defect structures with PBEsol, and then, with r²SCAN, each defect's best at each charge that it held. A relaxation stops, often at its first step in the second functional, once it is predicted to gain under 4 meV more in the first or 8 meV in the second, and that gain is counted. One that runs out of steps may have up to 50 meV left. The size correction (after Kumagai and Oba) uses a static permittivity of 8.3 to 10.5 by axis.", "A limit is the Fermi level at which the first of these native defects costs nothing, and says nothing of whether a dopant dissolves or is shallow.", "The remaining notes are on the crystal's structure and ground state.", "The gap in r²SCAN is typically 20 to 30% too narrow, by our tests."], "caution": "Some of these results are doubtful; see the notes after them.", "values": {"host_band_gap_eV": 3.42, "p_type_limit_above_valence_band_eV": 1.02, "n_type_limit_below_conduction_band_eV": 0.1, "growth_for_these_limits": "the best for each doping"}, "structure": {"cell": {"a": 8.506, "c": 5.957}, "sites": [["Mg", "4d", 0, 0.5, 0.25], ["Sb", "8h", 0.1651, 0.1751, 0], ["O", "8g", 0.1773, 0.6773, 0.25], ["O", "8h", 0.1341, 0.4002, 0]], "relaxed_in": "r²SCAN", "starting_structure": "a calculated one from the Materials Project"}, "ground_state": {"method": "r²SCAN", "program": "our DFT code", "energy_above_hull_meV_per_atom": 0, "magnetic_order": "none"}, "notes_on_the_results": {"notes": ["Aligned by the mean electrostatic potential, HSE06's valence-band top lies 0.44 eV below r²SCAN's, and its conduction-band bottom 0.18 eV above r²SCAN's, whose gap is 2.81 eV with the supercell's settings. These values leave out spin–orbit coupling, which narrows the ground state's gap by 0.02 eV. The chemical potentials are bounded by the crystal's competing phases, calculated in our DFT code with r²SCAN at 0 K, and by O₂ at 1000 K and 1 bar, with free energies from CODATA and the NIST-JANAF tables. Any lower form of its own formula is ignored.", "p-type limit: 1.02 eV, counted from the valence-band top into the gap. With the Fermi level there, Sb on Mg (3+) costs nothing. This is in the growth that favours p-type doping most, with chemical potentials, counted from the elements at 0 K, of −3.74 eV for Mg, −0.41 eV for Sb and −2.21 eV for O, in equilibrium with solid Mg₄Sb₂O₉ from Alexandria and solid MgO from the Materials Project. The limit depends on how stable solid Mg₄Sb₂O₉ really is, for which only a predicted structure was used.", "In that growth, with the Fermi level at the valence-band top, the formation energies, in the order in which the donors would pin it, are −3.06 eV for Sb on Mg (3+), −1.46 eV for the O vacancy (2+), −0.98 eV for Sb on Mg (2+, spin 1/2), 0.02 eV for Sb on O (3+), 0.15 eV for Sb on O (4+, spin 1/2), 0.44 eV for Sb on O (5+), 0.59 eV for Mg on O (4+), 0.66 eV for interstitial Mg (2+), 0.72 eV for interstitial Sb (2+, spin 1/2), 1.10 eV for interstitial Sb (3+), 1.58 eV for interstitial Sb (4+, spin 1/2), 2.62 eV for interstitial Sb (5+), 1.62 eV for Mg on O (3+, spin 1/2), 0.65 eV for Sb on Mg (+), 1.49 eV for Sb on O (2+, spin 1/2), 0.89 eV for the O vacancy (+, spin 1/2), 2.72 eV for Mg on O (2+), 9.20 eV for O on Mg (4+, spin 1), 7.68 eV for O on Mg (3+, spin 3/2), 2.61 eV for interstitial Mg (+, spin 1/2), 2.79 eV for Sb on O (+), 7.51 eV for O on Mg (2+, spin 1), 4.85 eV for Mg on O (+, spin 1/2), 9.81 eV for O on Sb (2+, spin 1/2), 7.69 eV for O on Mg (+, spin 1/2) and 9.44 eV for O on Sb (+). Where a defect costs more at a greater charge, by these energies it never takes that charge with the Fermi level in the gap. For O on Mg (5+) there is only a rough estimate from PBEsol, by which it would pin the Fermi level later. Sb on Mg (3+) has 6 O at 1.97 to 2.07 Å, where Mg had 6 O at 2.06 to 2.13 Å.", "n-type limit: 0.10 eV, counted from the conduction-band bottom into the gap. With the Fermi level there, interstitial O (2−) costs nothing. The mean of this limit and that from DD-RSH-CAM's edge is too near zero to tell whether n-type doping is hindered. This is in the growth that favours n-type doping most, with chemical potentials, counted from the elements at 0 K, of −3.47 eV for Mg, 0.00 eV for Sb and −2.48 eV for O, in equilibrium with elemental Sb and solid MgO from the Materials Project.", "In that growth, with the Fermi level at the conduction-band bottom, the formation energies, in the order in which the acceptors would pin it, are −0.20 eV for interstitial O (2−), 0.31 eV for the Sb vacancy (3−), 0.27 eV for the Mg vacancy (2−), 0.35 eV for Mg on Sb (−), 1.46 eV for O on Mg (4−), 2.72 eV for O on Mg (3−, spin 1/2), 1.84 eV for the Sb vacancy (2−, spin 1/2), 1.09 eV for interstitial O (−, spin 1/2), 3.43 eV for O on Sb (3−), 3.93 eV for Sb on O (3−), 6.52 eV for Mg on O (4−), 3.77 eV for O on Mg (2−), 5.75 eV for Mg on O (3−, spin 1/2), 4.47 eV for O on Sb (2−, spin 1/2), 5.78 eV for Mg on O (2−), 3.58 eV for Sb on O (−), 5.53 eV for Mg on O (−, spin 1/2), 5.82 eV for O on Mg (−, spin 1/2) and 6.71 eV for O on Sb (−). Where a defect costs more at a greater charge, by these energies it never takes that charge with the Fermi level in the gap. Interstitial O (2−) has 2 Sb at 2.05 to 2.09 Å.", "HSE06 often falls short in a gap this wide. DD-RSH-CAM, a hybrid whose exact exchange follows the crystal's screening in r²SCAN, puts the band edges 4.3 eV apart, by our DFT code and without spin–orbit coupling. In oxides that is often 0.5 eV or more too wide. With its edges in place of HSE06's, the same defects would give a p-type limit of 1.62 eV and an n-type limit of 0.34 eV. In our tests on four oxides and nitrides, published n-type limits lay within about 0.2 eV of DD-RSH-CAM's, and three p-type ones between the two hybrids'.", "O on Sb (3+) is left out, since it doesn't hold that charge here, and takes electrons from the valence band or from distant atoms. O on Sb (5−), O on Sb (4−) and Sb on O (2−) are left out, since each doesn't hold that charge here, and gives electrons to the conduction band or to distant atoms. Whether a defect holds a charge was tested only in PBEsol or r²SCAN, so a state that is left out might be held with the Fermi level between r²SCAN's band edge and HSE06's. The n-type limit lies beyond r²SCAN's own band edge, so such a state could pin the Fermi level sooner. A hole or an electron in a wide orbital that is made of a band's own states is taken to move with that band's edge from r²SCAN to HSE06. The formation energies above include that change, which is 0.87 eV for O on Mg (4+, spin 1), 0.87 eV for O on Sb (+) and 1.31 eV for O on Sb (2+, spin 1/2)."]}, "run_times": {"this_property": ["Our DFT code, r²SCAN single point (28 atoms, 24 k-points): 15 s on 4 vCPUs (Intel Xeon Platinum 8175M).", "Our DFT code, HSE06 single point (28 atoms, 36 k-points): 1.9 min on 16 vCPUs (AMD EPYC).", "Our DFT code, r²SCAN single point with band energies (28 atoms, 54 k-points, bands at 4 k-points): 14 s on 4 vCPUs (Intel Xeon 6975P-C).", "Our DFT code, r²SCAN DFPT Γ-point phonons, permittivity and Born charges with their ground state (28 atoms, 54 k-points, further k-points of its own for the field's response): 5.7 min on 4 vCPUs (AMD EPYC 9R45).", "pydefect, finite-size charge corrections, 149 runs: 2 to 4 s each on 4 vCPUs, summing to 8.2 min.", "Our DFT code, r²SCAN DFPT permittivity and Born charges with their ground state (28 atoms, 54 k-points, further k-points of its own for the field's response): 85 s on 4 vCPUs (Intel Xeon 6975P-C).", "Our DFT code, RPA@r²SCAN dielectric matrix at one q-point with its ground state (28 atoms, 2 k-points, 1,798 empty bands, 150 eV screening cutoff): 65 s on 16 vCPUs (AMD EPYC).", "Our DFT code, DD-RSH-CAM single point (28 atoms, 36 k-points): 2.4 min on 16 vCPUs (AMD EPYC).", "Its runs, timed or not, include those on the perfect crystal, and any on an element, but not those behind its hull of competing phases."]}}